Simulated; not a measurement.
{"material": "amorphous SiO₂/largely crystalline HfO₂ with an oxide layer of 50% Al and 50% Dy, at 3.6×10¹⁴ cations/cm²", "family": "thinner and thicker dipole layers between amorphous silica and largely crystalline hafnia", "design": {"dopant": "Al", "codopant": "Dy", "share": 50, "cations": 4}, "added_cations_1e14_per_cm2": {"Al": 1.81, "Dy": 1.81}, "method": "Learned potentials made this structure. NEP89 quenched the two films, and PET-MAD relaxed them, and then, with every mass set to 25 u, melted the middle of the stack at 5000 K, held it at 3200 K for 4.5 ps, cooled it to 1400 K in 9 ps and then to 100 K, and relaxed it. r²SCAN in our DFT code at 500 eV (PAW, Γ point, dipole correction) then relaxed it for up to 12 steps, towards 0.12 eV/Å. Atoms tagged 0 stayed where the potentials put them, and those tagged 2 moved as one body. The undoped stacks' and crystalline oxides' values were calculated beforehand in our DFT code, with the same PAW files. A threshold shift is the vacuum step of a blank, which is the same stack with a layer of HfO₂, less this stack's. The learned potential is poor for open 4f shells, so it melted Y in place of Dy, and only the DFT relaxation tells the two apart. There Dy is trivalent, with its 4f electrons held in the core, so their levels are left out of the gap. The blank's layer has as many cations as this one. What HSE06 adds to the blank is taken from a blank with eight. No cell was tested for whether bonds still join the silica to the hafnia.", "check_against_measurements": "At this dose the method failed its check. With La, Al and Y, mean shifts from the blank were 0.165 V off, where predicting no shift gives 0.166, though the three came out in the measured order. From the stack with no layer, which wasn't the check's zero, they were 0.05 V off. The measured values were interpolated or scaled from other doses, and the other elements and quantities are unchecked at this one. Measured with Al alone, in other stacks: +40 mV for each 10¹⁴/cm² (Suarez-Segovia et al., IEEE Electron Device Letters), and +0.12 V for 0.56 nm of its oxide (Zheng et al., IEEE Transactions on Electron Devices, 2022). Measured with Dy alone, in other stacks: about −0.25 V from a 1 nm cap, of which an unknown share reached the interface (Van Elshocht et al., Journal of Vacuum Science and Technology B 27, 209, 2009).", "limits": "There is no silicon channel, gate metal or fixed charge, and the layer was put at the interface by hand. The potentials have no explicit long-range electrostatics. PET-MAD's energies favour large dipoles more than r²SCAN's do, so it probably exaggerates differences between layers. The slab's free faces can set its gap. The melt's height is fixed by an assumed volume for each oxide, which the added thickness mostly repeats.", "note": "This is one small glass. Its step scatters from glass to glass by 0.6 to 1.2 V, depending on the layer, so only the mean of many is a prediction. A state's shares are as our DFT code divides it among the atoms, and another division would give other shares.", "caution": "Some of these results are doubtful; see the notes after them.", "zero_of_the_shifts": "The blank only adds HfO₂ to HfO₂, which should shift nothing, yet its vacuum step lies 0.21 ± 0.05 V from that of the stack with no layer, for an unknown cause. So the zero of these shifts is unsure by about that much, and those from the blank were mostly more negative than the measured ones. This layer's mean shift is negative from the blank and positive from the stack with no layer, so the calculation doesn't show which way it moves a threshold.", "threshold_shift_of_all_cells_V": {"mean": -0.112, "standard_error": 0.088, "cells": 124, "mean_from_the_stack_with_no_layer": 0.103}, "r2SCAN": {"vacuum_step_hafnia_less_silica_eV": -0.172, "slab_gap_eV": 3.903, "highest_filled_state_shares": {"O": 0.95, "Si": 0.0, "Hf": 0.04, "Al": 0.0, "Dy": 0.0}, "lowest_empty_state_shares": {"O": 0.59, "Si": 0.39, "Hf": 0.01, "Al": 0.0, "Dy": 0.0}, "threshold_shift_V": -1.619, "largest_force_left_eV_per_angstrom": 0.412, "dopants": {"Al": {"effective_coordination_number": 4.16, "oxygen_bond_angstrom": 1.784, "share_of_its_oxygens_on_Si": 0.43, "share_of_its_oxygens_on_Hf": 0.57}, "Dy": {"effective_coordination_number": 4.96, "oxygen_bond_angstrom": 2.219, "share_of_its_oxygens_on_Si": 0.36, "share_of_its_oxygens_on_Hf": 0.91}}, "Si_O_Si_bridges": 42, "oxygens_on_one_Si": 11, "O_O_bonds": 0}, "structure_from_the_learned_potentials": {"cell_angstrom": [10.5, 10.5, 28.0], "elements": "O Si O O O O O O O O O O O Si Si Si O O Si Si O O O O Si Si O Si Si O Si O Si O O O O Si O Si Si O O O Si O O O O O Si O O O O O O O Si O Si O Si O O Si Si Si Si O O O O Hf O O O Hf O O O Hf O O Hf O O Hf Hf O O Hf O O O O Hf O O O O Hf Hf O Hf O Hf Hf O Hf O O O Hf O O Hf O O Hf O O O Hf Hf O Hf O O O O Hf Hf O O Hf O O O O O Hf O O O Al Al O O Dy Dy O O O", "tags": "1001100011101111001100100000111001101100011111010110100111100001110011001211212221112211222111111221212222212112122211212211211122122112211122211111111111", "positions_angstrom": [[7.112, 10.01, 11.714], [8.002, 7.991, 6.327], [7.133, 3.147, 7.698], [7.972, 6.501, 9.727], [2.429, 5.63, 11.398], [8.863, 3.274, 5.79], [6.727, 7.056, 5.94], [1.797, 2.548, 8.777], [5.324, 3.988, 12.691], [2.424, 1.96, 16.943], [5.709, 5.685, 10.763], [3.029, 1.208, 6.863], [9.488, 0.059, 12.206], [6.024, 0.632, 11.317], [1.98, 2.029, 13.801], [2.791, 6.942, 15.006], [7.755, 9.486, 5.665], [6.931, 1.698, 5.441], [6.41, 4.96, 12.072], [1.694, 9.629, 14.175], [6.109, 5.636, 8.073], [7.339, 0.576, 7.801], [10.077, 3.066, 10.559], [2.779, 5.827, 8.678], [5.842, 5.8, 6.486], [6.678, 1.872, 8.568], [9.803, 2.257, 8.246], [6.895, 0.259, 6.242], [4.522, 8.953, 9.759], [1.763, 6.033, 14.245], [4.686, 2.679, 13.352], [10.271, 7.116, 8.458], [10.006, 3.238, 6.927], [1.411, 9.632, 12.51], [7.734, 2.261, 15.096], [5.298, 10.439, 6.245], [6.772, 5.968, 13.315], [9.278, 3.942, 11.666], [10.113, 4.796, 7.373], [2.876, 5.554, 7.079], [8.895, 7.682, 9.116], [6.752, 1.642, 10.196], [7.696, 4.205, 11.413], [4.806, 10.168, 10.793], [8.554, 9.307, 11.677], [0.814, 1.616, 12.72], [8.03, 8.326, 7.911], [5.505, 1.437, 12.623], [1.516, 6.285, 6.494], [2.363, 0.608, 14.477], [0.556, 0.313, 11.803], [4.183, 9.732, 8.41], [9.422, 3.274, 13.143], [0.881, 2.665, 6.278], [4.234, 6.1, 6.355], [9.115, 8.853, 10.213], [3.286, 7.969, 10.188], [4.315, 6.503, 14.94], [2.831, 6.422, 10.174], [3.01, 3.944, 6.885], [10.464, 6.344, 7.034], [6.355, 4.455, 5.67], [4.367, 0.51, 7.448], [3.126, 2.623, 12.854], [0.672, 0.715, 10.236], [6.369, 6.425, 9.481], [2.219, 2.569, 7.197], [7.271, 3.165, 6.085], [0.362, 2.157, 9.488], [5.759, 7.934, 9.494], [9.401, 7.14, 6.028], [5.075, 1.674, 8.351], [9.09, 9.705, 17.255], [9.383, 10.126, 22.131], [2.299, 9.682, 17.014], [2.81, 8.494, 14.457], [5.883, 8.662, 20.738], [9.431, 5.774, 18.377], [2.383, 0.885, 20.551], [2.384, 3.41, 20.74], [7.634, 0.919, 22.507], [7.657, 8.284, 17.034], [9.377, 5.901, 14.5], [7.275, 7.624, 15.119], [7.632, 7.543, 21.028], [4.131, 6.17, 22.499], [9.46, 7.19, 16.956], [4.012, 3.198, 16.885], [2.384, 10.127, 22.133], [4.134, 8.978, 22.559], [9.381, 0.879, 20.548], [7.582, 3.369, 16.662], [6.283, 9.797, 17.285], [9.482, 4.296, 16.84], [6.352, 4.806, 16.105], [1.069, 3.043, 14.738], [0.262, 4.912, 13.713], [4.133, 0.92, 22.503], [2.383, 8.66, 20.74], [7.613, 4.716, 18.518], [5.884, 6.136, 20.546], [2.42, 5.903, 18.344], [4.133, 2.295, 21.032], [9.383, 3.405, 20.743], [5.883, 4.879, 22.128], [7.63, 3.729, 22.558], [4.132, 7.546, 21.03], [0.767, 3.292, 17.136], [7.632, 8.977, 22.554], [2.398, 0.608, 18.458], [4.285, 4.736, 18.293], [0.634, 3.726, 22.558], [7.726, 1.718, 18.802], [5.884, 10.128, 22.131], [9.385, 8.656, 20.74], [0.63, 6.168, 22.508], [9.534, 0.815, 18.399], [4.045, 7.231, 18.904], [9.386, 6.129, 20.547], [5.782, 0.867, 18.477], [2.377, 6.134, 20.549], [4.134, 3.729, 22.557], [2.375, 4.512, 16.758], [0.51, 8.687, 17.188], [0.633, 7.54, 21.033], [4.063, 2.096, 18.88], [5.94, 5.82, 18.484], [4.486, 2.77, 14.944], [0.634, 8.976, 22.559], [7.632, 6.17, 22.499], [9.937, 1.718, 16.639], [2.383, 4.878, 22.131], [7.632, 2.292, 21.033], [0.765, 7.306, 18.803], [4.154, 10.12, 18.744], [0.634, 2.291, 21.032], [5.883, 3.412, 20.737], [7.63, 7.329, 18.868], [0.705, 4.757, 18.641], [0.647, 2.105, 18.883], [5.886, 0.886, 20.551], [9.383, 4.877, 22.131], [0.631, 0.917, 22.503], [0.592, 10.035, 18.741], [2.329, 7.152, 16.618], [5.999, 6.3, 15.232], [8.219, 6.942, 13.802], [5.866, 2.359, 17.173], [5.846, 7.125, 16.97], [9.496, 1.472, 14.449], [4.21, 8.645, 17.216], [0.362, 9.459, 15.078], [8.671, 8.09, 12.652], [10.122, 5.3, 11.874]]}, "structure_after_r2SCAN": {"cell_angstrom": [10.5, 10.5, 28.0], "elements": "O Si O O O O O O O O O O O Si Si Si O O Si Si O O O O Si Si O Si Si O Si O Si O O O O Si O Si Si O O O Si O O O O O Si O O O O O O O Si O Si O Si O O Si Si Si Si O O O O Hf O O O Hf O O O Hf O O Hf O O Hf Hf O O Hf O O O O Hf O O O O Hf Hf O Hf O Hf Hf O Hf O O O Hf O O Hf O O Hf O O O Hf Hf O Hf O O O O Hf Hf O O Hf O O O O O Hf O O O Al Al O O Dy Dy O O O", "tags": "1001100011101111001100100000111001101100011111010110100111100001110011001211212221112211222111111221212222212112122211212211211122122112211122211111111111", "positions_angstrom": [[7.262, 9.948, 11.6], [8.002, 7.991, 6.327], [7.133, 3.147, 7.698], [7.998, 6.5, 9.713], [2.238, 5.721, 11.35], [8.863, 3.274, 5.79], [6.727, 7.056, 5.94], [1.797, 2.548, 8.777], [5.641, 3.992, 12.709], [2.975, 1.912, 16.725], [5.904, 5.637, 10.824], [3.029, 1.208, 6.863], [9.663, 0.104, 12.153], [6.171, 0.572, 11.274], [2.363, 1.924, 13.578], [3.444, 6.842, 14.713], [7.755, 9.486, 5.665], [6.931, 1.698, 5.441], [6.748, 4.888, 12.039], [2.068, 9.474, 13.872], [6.109, 5.636, 8.073], [7.339, 0.576, 7.801], [10.307, 3.12, 10.518], [2.779, 5.827, 8.678], [5.842, 5.8, 6.486], [6.678, 1.872, 8.568], [9.803, 2.257, 8.246], [6.895, 0.259, 6.242], [4.55, 8.952, 9.756], [2.726, 5.639, 14.003], [4.993, 2.65, 13.256], [10.271, 7.116, 8.458], [10.006, 3.238, 6.927], [1.574, 9.526, 12.252], [8.213, 2.57, 14.824], [5.298, 10.439, 6.245], [7.407, 5.775, 13.243], [9.509, 4.08, 11.55], [10.113, 4.796, 7.373], [2.876, 5.554, 7.079], [8.895, 7.682, 9.116], [6.815, 1.623, 10.163], [7.915, 4.022, 11.308], [4.906, 10.14, 10.785], [8.737, 9.337, 11.622], [1.156, 1.569, 12.493], [8.03, 8.326, 7.911], [5.778, 1.379, 12.594], [1.516, 6.285, 6.494], [2.79, 0.449, 14.095], [0.722, 0.258, 11.661], [4.183, 9.732, 8.41], [10.002, 3.555, 13.005], [0.881, 2.665, 6.278], [4.234, 6.1, 6.355], [9.219, 8.892, 10.126], [3.275, 7.986, 10.185], [5.046, 6.762, 14.697], [2.73, 6.492, 10.132], [3.01, 3.944, 6.885], [10.464, 6.344, 7.034], [6.355, 4.455, 5.67], [4.367, 0.51, 7.448], [3.469, 2.624, 12.644], [0.674, 0.631, 10.08], [6.4, 6.398, 9.494], [2.219, 2.569, 7.197], [7.271, 3.165, 6.085], [0.387, 2.116, 9.449], [5.726, 7.876, 9.486], [9.401, 7.14, 6.028], [5.075, 1.674, 8.351], [9.708, 9.654, 17.076], [10.025, 10.084, 21.877], [2.93, 9.622, 16.724], [3.142, 8.28, 13.965], [6.524, 8.62, 20.484], [10.033, 5.727, 18.153], [3.025, 0.843, 20.297], [3.025, 3.368, 20.485], [8.275, 0.877, 22.253], [8.32, 8.211, 16.821], [10.498, 6.222, 14.1], [8.061, 7.34, 14.994], [8.274, 7.502, 20.774], [4.773, 6.128, 22.245], [10.123, 7.137, 16.753], [4.598, 3.139, 16.772], [3.025, 10.085, 21.878], [4.776, 8.936, 22.305], [10.023, 0.838, 20.294], [8.157, 3.28, 16.613], [6.927, 9.723, 17.027], [10.035, 4.301, 16.608], [6.772, 4.721, 16.111], [1.526, 2.944, 14.541], [1.068, 5.054, 13.113], [4.775, 0.878, 22.248], [3.025, 8.618, 20.486], [8.217, 4.666, 18.348], [6.525, 6.094, 20.292], [3.029, 5.866, 18.106], [4.774, 2.253, 20.778], [10.024, 3.363, 20.489], [6.525, 4.837, 21.874], [8.272, 3.688, 22.304], [4.773, 7.504, 20.775], [1.336, 3.281, 16.871], [8.274, 8.936, 22.3], [3.017, 0.538, 18.196], [4.856, 4.678, 18.18], [1.276, 3.685, 22.304], [8.337, 1.745, 18.514], [6.526, 10.086, 21.877], [10.026, 8.615, 20.486], [1.272, 6.126, 22.254], [10.152, 0.773, 18.171], [4.672, 7.197, 18.633], [10.028, 6.087, 20.293], [6.407, 0.762, 18.219], [3.019, 6.092, 20.295], [4.775, 3.687, 22.303], [2.989, 4.456, 16.564], [1.134, 8.635, 16.949], [1.274, 7.498, 20.779], [4.692, 2.024, 18.633], [6.523, 5.759, 18.238], [4.805, 2.654, 14.818], [1.275, 8.934, 22.305], [8.274, 6.129, 22.245], [10.358, 1.756, 16.417], [3.024, 4.836, 21.877], [8.274, 2.25, 20.779], [1.44, 7.276, 18.566], [4.777, 10.053, 18.466], [1.275, 2.25, 20.778], [6.524, 3.37, 20.483], [8.279, 7.274, 18.636], [1.305, 4.718, 18.394], [1.234, 2.073, 18.618], [6.527, 0.844, 20.296], [10.025, 4.835, 21.877], [1.272, 0.875, 22.249], [1.234, 10.005, 18.481], [2.961, 7.079, 16.306], [6.644, 6.212, 15.109], [8.942, 6.774, 13.58], [6.431, 2.178, 16.855], [6.5, 7.096, 16.77], [9.936, 1.7, 14.25], [4.852, 8.574, 16.93], [0.854, 9.316, 14.901], [8.909, 8.112, 12.547], [10.127, 5.553, 11.562]]}, "notes_on_the_results": {"known_limit": "Where our DFT code holds a lanthanide's 4f shell in the core, it uses pslibrary's PAW files with an added f projector. That projector was set by agreement with VASP, so a repeat in VASP isn't wholly independent. "}, "run_times": ["melt and quench of 2 cells with the learned potential PET-MAD, 64 runs (154 atoms): 1,965 to 4,939 s each on 4 vCPUs (AMD EPYC, Intel Xeon).", "r²SCAN relaxation in our DFT code, 126 runs (154 atoms): 100 to 594 s each on 16 vCPUs (AMD EPYC, Intel Xeon).", "HSE06 single point in our DFT code, 4 runs (154 atoms): 413 to 609 s each on 16 vCPUs (AMD EPYC)."]}